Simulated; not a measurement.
{"formula": "Ba3Pd3Au2", "space_group": "Cmcm", "property": "orbital make-up of the electronic states", "method": {"name": "r²SCAN, with Löwdin's projections of the states", "program": "our DFT code", "known_error": "In our tests on 61 crystals, our DFT code and VASP agreed within 0.05 eV on a centre and 1 point on a share nine times in ten, but another choice of orbitals often changes a share by 10 to 60% of itself, and typically moves a centre by 0.1 eV, or by 0.3 for an early metal's d and 0.7 for a metal's p."}, "notes": ["Our DFT code projects the states on free atoms' orbitals, made orthogonal by Löwdin's method, and our own script averages over energy, so counts and shares are approximate.", "A shell's centre is the mean energy of the middle 80% of its filled states, over all its element's atoms, and its marks are the means around their 10% and 90% points. Its count includes its share of the bonds, so a formally empty shell has one too.", "Energies are from the Fermi level, and states are counted down to −12 eV, or −17 for Ba 5p. A shell may have gaps between its marks, so its centre is a mean and needn't be a level. Weight in a distant band can pull a mark far out, and the centre too.", "Densities of states are of both spins, and are converged to about 5%, except beside narrow peaks and in dips. Those at the Fermi level are averaged over about 0.1 eV, so beside a steep edge they take in its tail.", "The empty d shell of Ba is projected on for the shares, and not for the counts.", "The d shell of Ba is wide enough to take in part of the neighbours' states, so its weight at the Fermi level can be too high.", "These states are calculated without spin–orbit coupling, which would split Au 5d and Ba 5p."], "caution": "Some of these results are doubtful; see the notes after them.", "values": {"filled_shells": {"Ba 5p": {"electrons_per_atom": 6.0, "centre_eV": -13.6, "lower_mark_eV": -13.8, "upper_mark_eV": -13.4}, "Pd 4d": {"electrons_per_atom": 9.6, "centre_eV": -2.12, "lower_mark_eV": -3.7, "upper_mark_eV": -1.3}, "Au 5d": {"electrons_per_atom": 9.8, "centre_eV": -4.43, "lower_mark_eV": -4.8, "upper_mark_eV": -2.9}}, "states_at_the_fermi_level_per_eV_per_atom": 0.43, "mean_states_per_eV_per_atom_in_ranges_from_the_fermi_level": {"−1.5 to 0 eV": 0.61, "−0.3 to 0 eV": 0.41, "0 to 0.3 eV": 0.3, "0 to 1.5 eV": 0.47}, "shares_at_the_fermi_level_percent": {"Ba 5d": 34, "Pd 4d": 20, "Au 5d": 4, "the rest": 41}, "states_at_the_fermi_level_per_eV_per_atom_of_its_element": {"Ba 5d": 0.39, "Pd 4d": 0.23, "Au 5d": 0.076}}, "structure": {"cell": {"a": 4.681, "b": 11.611, "c": 16.776}, "sites": [["Ba", "4c", 0, 0.0856, 0.25], ["Ba", "8f", 0, 0.3672, 0.0886], ["Pd", "4c", 0, 0.7984, 0.25], ["Pd", "8f", 0, 0.0799, 0.0557], ["Au", "8f", 0, 0.3386, 0.6156]], "relaxed_in": "r²SCAN", "starting_structure": "a calculated one from the Alexandria database"}, "ground_state": {"method": "r²SCAN", "program": "our DFT code", "energy_above_hull_meV_per_atom": 68, "magnetic_order": "none"}, "notes_on_the_results": {"notes": ["Within 1.5 eV of the Fermi level the density of states, per eV and atom and averaged over about 0.1 eV, is highest (2.04) at the lower end of that range. Within 1.5 eV of the Fermi level it is lowest (0.27) at +0.20 eV.", "The rest of the states lies in shells that aren't named, such as most elements' outer s, or in no orbital, as between the atoms. At the Fermi level it is so large that the named shells are a poor description. Most metals' empty p shells aren't projected on, so their neighbours' counts and shares take in part of that weight."]}, "run_times": {"this_property": ["Our DFT code, r²SCAN single point with density of states, 2 runs (16 atoms, 192 k-points, 900-point k-mesh for the density of states): 2.1 to 2.7 min each on 16 vCPUs (Intel Xeon).", "Of these, the runs added for the analysis of the shells (methods run: r²SCAN) used 34 vCPU-minutes.", "Of these, the runs added for the analysis of the Fermi level (methods run: r²SCAN) used 43 vCPU-minutes.", "A calculation may also rest on runs that weren't added for it."]}}